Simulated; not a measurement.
{"formula": "CeRhAl", "space_group": "Pnma", "property": "dilute substitutional solute", "of": {"solute": "Sn"}, "method": {"name": "r²SCAN supercell, relaxed in a fixed cell and corrected for its strain", "program": "dft", "known_error": "In pure non-magnetic metals, plain r²SCAN missed 22 measured heats of solution by 0.13 eV on average and up to 0.5, 32 changes of volume by 0.6 Å³ and up to 3.8, with transition metals' the worst, and 18 bindings with a vacancy by 0.07 eV and up to 0.2, and all three heats at saturation were 0.3 to 0.7 eV too high; no compound was checked; no magnet was checked in this functional."}, "notes": ["One atom of Sn took the place of one of Al or Rh or Ce in a ferromagnetic supercell of 96 atoms that repeats every 11.1 Å, and the atoms were relaxed in the fixed cell. Each of six unlike sites was calculated.", "An element's sites are numbered in the order in which the structure lists them.", "The remaining notes are on the crystal's structure and ground state.", "r²SCAN leaves the 4f electron of trivalent Ce at the Fermi level, which can make an insulator a metal. A partly filled 4f shell has several states in r²SCAN, and a calculation can end in one that is up to 0.1 eV per atom above the lowest.", "r²SCAN can give a metal moments that are too large, or that the real one lacks, and can choose the wrong order."], "caution": "The crystal's structure or ground state is in some doubt; see the notes after the results.", "structure": {"cell": {"a": 7.108, "b": 4.236, "c": 15.767}, "sites": [["Ce", "4c", 0.026, 0.25, 0.2201], ["Ce", "4c", 0.1536, 0.25, 0.4403], ["Rh", "4c", 0.2114, 0.25, 0.0777], ["Rh", "4c", 0.2664, 0.25, 0.8174], ["Al", "4c", 0.0069, 0.25, 0.9392], ["Al", "4c", 0.1481, 0.25, 0.6499]], "relaxed_in": "r²SCAN", "starting_structure": "a calculated one from the Materials Project"}, "values": {"replaces": "Al", "site": ["Al", "4c", 0.1481, 0.25, 0.6499], "heat_of_solution_from_its_element_eV": -1.26, "chemical_potential_of_the_replaced_atom_for_that_heat_from_its_element_eV": -1.05, "heat_of_solution_at_saturation_eV": 0.22, "change_of_volume_Å3_per_solute_atom": 7.5}, "ground_state": {"method": "r²SCAN", "program": "dft", "energy_above_hull_meV_per_atom": 0, "magnetic_order": "ferromagnetic", "kind_of_order_is_decided_in_this_method": false}, "notes_on_the_results": {"notes": ["Its heat of solution on Al2 is −1.26 eV, counted from grey Sn (space group Fd-3m), so dissolving it gives off heat. That is for the growth of the host that favours the solute most, with a chemical potential, counted from the element at 0 K, of −1.05 eV for Al, in equilibrium with solid CeRh from the Materials Project. The heat would be −0.96 eV on Rh2, −0.76 eV on Al1, −0.06 eV on Rh1, 0.50 eV on Ce2 and 0.92 eV on Ce1, in the growth that favours each. So those differences needn't be site preferences. The Sn prefers the site of Al2 to that of Rh2 by 0.81 eV where the host is grown poorest in Al or Ce, and the site of Rh2 to that of Al2 by 0.02 eV where it is poorest in Rh. At saturation the heat on Al2 is 0.22 eV, with chemical potentials, counted from the elements at 0 K, of −1.48 eV for Sn and −1.05 eV for Al, in equilibrium with solid RhAl from the Materials Project, solid Ce₄Sn₃ (structure by analogy) and solid CeRh from the Materials Project. That heat depends on how stable solid Ce₄Sn₃ really is, for which only a predicted structure was used. The higher the heat at saturation, the less dissolves. r²SCAN puts grey tin about 0.1 eV too low beside the metal, which raises a heat that is counted from it.", "With the Sn on Al2, relaxing moves the nearest atoms: 4 Rh by 0.10 Å outwards on average; 1 Al by 0.06 Å outwards. The Sn ends 0.06 Å off the site, and as nearest neighbours has 4 Rh at 2.71 to 2.86 Å, 1 Al at 3.03 Å and 2 Ce at 3.22 Å. By the cell's stress and the host's bulk modulus, each atom of Sn would swell the crystal by 7.5 Å³, or 38% of a mean atom's volume. The Sn has next to no moment. It changes the crystal's net moment by −0.55 μB.", "On Rh2 the Sn would change the volume by +14.7 Å³, and has 3 Al at 2.78 to 2.85 Å and 6 Ce at 3.16 Å. On Al1 it would change the volume by +7.2 Å³, and has 4 Rh at 2.72 to 2.75 Å, 3 Al at 2.93 to 3.01 Å and 3 Ce at 3.24 Å. On Rh1 it would change the volume by +15.1 Å³, and has 5 Al at 2.74 to 2.84 Å and 4 Ce at 3.06 to 3.19 Å. On Ce2 it would change the volume by −7.5 Å³, and has 5 Rh at 2.81 to 3.22 Å and 6 Al at 3.18 to 3.38 Å.", "No site between the atoms was calculated. Each cell was relaxed again after the Sn had been pushed 0.3 Å off its place, so that no symmetry could hold it. That gained no more than 0.02 eV. A lower form may still have been missed. Zero-point motion and the entropy of vibrations are left out.", "The remaining notes are on the crystal's structure and ground state.", "The magnetic order is undecided, since the lowest states are too close to rank with confidence."]}, "run_times": {"this_property": ["Choice of a supercell: 1 s on 16 vCPUs (AMD EPYC).", "r²SCAN single point (24 atoms, 384 k-points, spin-polarised): 6.0 min on 4 vCPUs (Intel Xeon Platinum 8488C).", "r²SCAN single point, 2 runs (24 atoms, 384 k-points, spin-polarised): 1.8 to 2.7 min each on 16 vCPUs (Intel Xeon).", "r²SCAN single point, 6 runs (96 atoms, 96 k-points, spin-polarised): 13 to 19 min each on 32 vCPUs (Intel Xeon), summing to 94 min.", "r²SCAN relaxation in a fixed cell, 18 runs (96 atoms, 8 k-points, spin-polarised): from 5.0 min to 11 min (both of those: 5 steps) on 16 vCPUs (Intel Xeon), summing to 2.2 h.", "Together these used 86 vCPU-hours.", "Its runs, timed or not, include those on the perfect crystal, but not any shared ones behind its elements' energies and its competing phases."]}}